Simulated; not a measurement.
{"formula": "Ag2BiSbS4", "space_group": "Imma", "property": "band gap", "method": {"name": "HSE06, without phonons or spin–orbit coupling, but for the values that name the coupling", "program": "dft", "known_error": "In our tests on 56 compounds of Tl, Pb or Bi, HSE06 without spin–orbit coupling missed the measured gap by 0.5 eV on average, and was usually too wide."}, "notes": ["HSE06's band edges were sought on its k-mesh, at points where the ground state's bands lie at or near their edges, and where its own levels pointed to a narrower gap. So a place that symmetry doesn't fix is usually taken from those bands, and is only rough.", "The change that spin–orbit coupling makes to the gap is from HSE06 made self-consistent with it.", "In our tests on 16 gaps under 4 eV, HSE06 with the coupling was 0.2 eV narrower than measured on average, and it can be 1 eV narrower in an ionic crystal.", "Coordinates of k are in the reciprocal axes of the conventional cell."], "values": {"band_gap_eV": 1.01, "gap_type": "indirect", "valence_top_at": "zone-boundary point k = (0, 0, 1)", "conduction_bottom_at": "near k = (0, 0.43, 0.43)", "least_direct_gap_eV": 1.88, "least_direct_gap_at": "near k = (0.42, 0.1, 0.36)", "band_gap_with_spin_orbit_eV": 0.76, "least_direct_gap_with_spin_orbit_eV": 1.65}, "structure": {"cell": {"a": 7.874, "b": 7.937, "c": 11.179}, "sites": [["Ag", "4a", 0, 0, 0], ["Ag", "4c", 0.25, 0.25, 0.25], ["Bi", "4b", 0, 0, 0.5], ["Sb", "4d", 0.25, 0.25, 0.75], ["S", "8h", 0, 0.002, 0.7528], ["S", "8i", 0.2445, 0.25, 0.999]], "relaxed_in": "r²SCAN", "starting_structure": "a calculated one from the Alexandria database"}, "ground_state": {"method": "r²SCAN", "program": "dft", "energy_above_hull_meV_per_atom": 46, "band_gap_eV": 0.66, "band_gap_with_spin_orbit_eV": 0.45, "magnetic_order": "none"}, "run_times": {"this_property": ["HSE06 single point with band energies, 2 runs (16 atoms): 24 s (16 k-points, bands at 2 k-points) and 59 s (48 k-points, bands at 10 k-points) on 16 vCPUs (AMD EPYC).", "HSE06 single point (16 atoms, 48 k-points): 64 s on 16 vCPUs (AMD EPYC).", "HSE06+SOC single point with band energies (16 atoms, 16 k-points, bands at 2 k-points): 2.1 min on 32 vCPUs (AMD EPYC).", "Together these used 1.8 vCPU-hours."]}}